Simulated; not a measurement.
{"formula": "CaPdZnAl", "space_group": "R3m", "property": "relaxed structure and formation energy", "method": {"name": "r²SCAN", "program": "dft", "known_error": "On alloys and other crystals with few anions or none in our tests, it missed measured formation enthalpies by 0.05 eV per atom and volumes by 1.5% on average. Its competing phases and elements may have used any of our builds. Put on one zero, their energies agreed within 0.13 meV per atom in nine of ten, but about one magnetic run in fifty ended in another state."}, "notes": ["A learned potential took the relaxation's first steps, and DFT finished it. No distortion of lower symmetry was looked for, except any that an order of spins or orbitals brings, so the crystal may be unstable against one.", "The hull is built from a list of measured and predicted phases of these elements, in the same method. Most of those were relaxed by a learned potential and then loosely by DFT, which in a few left the potential's cell as it was.", "In our tests the cohesive energies of 22 transition metals missed by 0.4 eV per atom on average, and a compound carries its elements' errors in proportion.", "The states at the Fermi level are averaged over about 0.1 eV.", "Our list of phases has no other structure of this formula, so none was compared."], "values": {"formation_energy_eV_per_atom": -0.587, "energy_above_hull_meV_per_atom": 57, "cohesive_energy_eV_per_atom": 3.4, "band_gap_eV": 0.0, "states_at_fermi_level_per_eV_per_atom": 0.46, "unenhanced_sommerfeld_coefficient_mJ_per_K2_per_mol_of_atoms": 1.09, "density_g_per_cm3": 4.73, "volume_Å3_per_atom": 20.98, "magnetic_order": "none", "dimensions_of_bonding": 3, "is_polar": true, "nearest_neighbours_Å": {"Pd–Al": 2.52, "Zn–Al": 2.62, "Ca–Pd": 2.93}, "neighbours": {"Ca": "4 Pd (1 at 2.93 and 3 at 3.33 Å), 4 Zn (1 at 2.99 and 3 at 3.28 Å) and 3 Al at 3.39 Å", "Pd": "3 Al at 2.52 Å, 3 Zn at 2.65 Å and 4 Ca (1 at 2.93 and 3 at 3.33 Å)", "Zn": "3 Al at 2.62 Å, 3 Pd at 2.65 Å and 4 Ca (1 at 2.99 and 3 at 3.28 Å)", "Al": "3 Pd at 2.52 Å, 3 Zn at 2.62 Å and 3 Ca at 3.39 Å"}, "lowest_mixture_of_other_formulas": [{"formula": "CaPd2Al3", "space_group": "P6/mmm", "share_of_atoms": 0.5, "formation_energy_eV_per_atom": -0.808}, {"formula": "CaZn2", "space_group": "Imma", "share_of_atoms": 0.25, "formation_energy_eV_per_atom": -0.318, "structure_is_from": "the Materials Project"}, {"formula": "CaPdZn", "space_group": "Pnma", "share_of_atoms": 0.25, "formation_energy_eV_per_atom": -0.642, "structure_is_from": "the Materials Project"}], "energy_above_that_mixture_meV_per_atom": 57}, "structure": {"cell": {"a": 4.36, "c": 15.293}, "sites": [["Ca", "3a", 0, 0, 0], ["Pd", "3a", 0, 0, 0.1913], ["Zn", "3a", 0, 0, 0.8044], ["Al", "3a", 0, 0, 0.5184]], "relaxed_in": "r²SCAN", "before_relaxation": {"source": "a calculated one from the Alexandria database", "space_group": "R3m", "cell": {"a": 4.393, "c": 15.227}, "sites": [["Ca", "3a", 0, 0, 0], ["Pd", "3a", 0, 0, 0.1941], ["Zn", "3a", 0, 0, 0.8], ["Al", "3a", 0, 0, 0.5219]]}}, "notes_on_the_results": {"notes": ["The formation energy is relative to fcc Ca, fcc Pd (ferromagnetic in r²SCAN, unlike the real metal; the moments lower that metal by about 10 meV per Pd atom), hcp Zn and fcc Al.", "No lower state came from starting with parallel spins. The first, coarse run had moments, which died in the relaxation."]}, "run_times": {"relaxation_and_ground_state": ["The learned potential PET-MAD, first guess at the structure, which DFT may not use (4 atoms): 12 s on 4 vCPUs (Intel Xeon).", "r²SCAN single point, 4 runs (4 atoms): from 7 s (448 k-points, light settings) to 15 s (448 k-points, spin-polarised, light settings) on 4 vCPUs (AMD EPYC), summing to 42 s.", "r²SCAN relaxation, 3 runs (4 atoms, 5 steps): from 14 s to 16 s (both of those: 675 k-points, spin-polarised) on 16 vCPUs (AMD EPYC), summing to 44 s.", "r²SCAN single point with band energies (4 atoms, 675 k-points, bands at 264 k-points): 19 s on 4 vCPUs (AMD EPYC).", "Together these used 17 vCPU-minutes."]}}